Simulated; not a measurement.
{"formula": "Bi2NiPdO6", "space_group": "P2_1/c", "property": "magnetic ordering temperature, exchange couplings and magnons", "method": {"name": "r²SCAN+U (U = 2.4 eV on Ni) fit to collinear orders' energies, with a classical Monte Carlo", "program": "The DFT code and UppASD 6.0.2", "known_error": "On oxides and fluorides with a U it was mostly too low, and came within a quarter of the measured ordering temperature for 7 of 9 in our first test but only 1 of 11 in a second, where it gave 0.1 to 2 times the measured one, and it was far too high for a ferromagnetic iodide."}, "notes": ["The couplings are from the energies of collinear orders, with the relaxed crystal held. 17 runs were made, in cells of up to 40 atoms. The k-meshes have 36 to 72 points.", "The magnons are from linear spin-wave theory without anisotropy.", "The Curie–Weiss temperature is much rougher than an ordering temperature, and can have the wrong sign where couplings compete.", "A coupling's neighbours are the number of such pairs that an atom of its first site has, on average.", "With the same couplings, quantum spins S would have mean-field and Curie–Weiss temperatures (S + 1)/S times as large as these classical ones.", "With a U the couplings and magnons may still be too strong. Classical spins order too low, which can hide that in the temperature.", "The values leave out spin–orbit coupling.", "The remaining notes are on the crystal's structure and ground state.", "In our tests on oxides of divalent Mn or Ni, the gap in r²SCAN with a U was mostly too narrow, by up to 1.8 eV.", "r²SCAN+U can choose the wrong magnetic order, or give one to a crystal that really has none."], "structure": {"cell": {"a": 5.45, "b": 5.76, "c": 9.446, "beta": 124.27}, "sites": [["Bi", "4e", 0.2419, 0.0644, 0.7338], ["Ni", "2a", 0, 0, 0], ["Pd", "2d", 0.5, 0, 0.5], ["O", "4e", 0.1563, 0.0383, 0.2542], ["O", "4e", 0.2092, 0.6818, 0.0266], ["O", "4e", 0.3554, 0.2175, 0.0616]], "relaxed_in": "r²SCAN+U (U = 2.4 eV on Ni)", "starting_structure": "a calculated one from the Alexandria database"}, "values": {"neel_temperature_K": 32, "mean_field_temperature_K": 40, "curie_weiss_temperature_K": -25, "model_keeps_the_order": true, "magnon_bandwidth_meV": 12, "fastest_magnon_speed_km_per_s": 6.4, "slowest_magnon_speed_km_per_s": 5.1, "mean_spins_with_what_they_induce_μB": {"Ni": 2.0}, "chief_couplings": [{"pair": "Ni–Ni", "distance_Å": 5.45, "neighbours": 2, "spins": "opposed", "J_meV": -0.97}, {"pair": "Ni–Ni", "distance_Å": 5.53, "neighbours": 4, "spins": "parallel", "J_meV": 0.48}, {"pair": "Ni–Ni", "distance_Å": 7.81, "neighbours": 2, "spins": "opposed", "J_meV": -0.89}, {"pair": "Ni–Ni", "distance_Å": 7.93, "neighbours": 2, "spins": "opposed", "J_meV": -2.33}]}, "ground_state": {"method": "r²SCAN+U", "program": "dft", "energy_above_hull_meV_per_atom": 25, "magnetic_order": "antiferromagnetic"}, "notes_on_the_results": {"notes": ["They are fitted to E = −Σ J e·e over pairs of unit vectors, so a positive J favours parallel spins. There are 6 couplings, out to 7.9 Å, which take in those of longer bonds. Of the couplings, 2 are too small to tell from none, and taken as none. The fit misses the energies by 0.05 meV per spin, where those energies span 10 meV per spin.", "All of one atom's couplings add up to: Ni +10.3 meV. In such a sum each counts as positive where it favours this order. In the model, parallel spins lie 8.4 meV per spin above this order, with the structure held.", "In the model this order is stable against every small turn, so no spiral, canting or other order lies lower."]}, "run_times": {"this_property": ["r²SCAN+U single point, 17 runs (spin-polarised): from 16 s (20 atoms, 72 k-points) to 69 s (40 atoms, 36 k-points) on 16 vCPUs, summing to 10 min.", "UppASD, classical Heisenberg Monte Carlo temperature scan with the model's ground state and spin waves (4 spins and 20 couplings per cell, supercells of some thousands of spins): 25 s on 16 vCPUs (AMD EPYC).", "Together these used 2.8 vCPU-hours."]}}